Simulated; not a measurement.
{"material": "amorphous SiO₂/largely crystalline HfO₂ with an oxide layer of 50% Al and 50% Dy", "family": "dipole layers between amorphous silica and largely crystalline hafnia", "design": {"dopant": "Al", "codopant": "Dy", "share": 50}, "added_cations_1e14_per_cm2": {"Al": 3.63, "Dy": 3.63}, "method": "Learned potentials made this structure. NEP89 quenched the two films, and PET-MAD relaxed them, and then, with every mass set to 25 u, melted the middle of the stack at 5000 K, held it at 3200 K for 4.5 ps, cooled it to 1400 K in 9 ps and then to 100 K, and relaxed it. r²SCAN in our DFT code at 500 eV (PAW, Γ point, dipole correction) then relaxed it for up to 12 steps, towards 0.12 eV/Å. Atoms tagged 0 stayed where the potentials put them, and those tagged 2 moved as one body. The undoped stacks' and crystalline oxides' values were calculated beforehand in our DFT code, with the same PAW files. A threshold shift is the vacuum step of a blank, which is the same stack with a layer of HfO₂, less this stack's. The learned potential is poor for open 4f shells, so it melted Y in place of Dy, and only the DFT relaxation tells the two apart. There Dy is trivalent, with its 4f electrons held in the core, so their levels are left out of the gap.", "check_against_measurements": "This method missed its check: for six elements, differences between mean shifts were 0.32 V off, where 0.25 was allowed and predicting no change gives 0.44. That supports a large change's direction, and not its size. The other quantities are unchecked. Measured with Al alone, in other stacks: +40 mV for each 10¹⁴/cm² (Suarez-Segovia et al., IEEE Electron Device Letters), and +0.12 V for 0.56 nm of its oxide (Zheng et al., IEEE Transactions on Electron Devices, 2022). Measured with Dy alone, in other stacks: about −0.25 V from a 1 nm cap, of which an unknown share reached the interface (Van Elshocht et al., Journal of Vacuum Science and Technology B 27, 209, 2009).", "limits": "There is no silicon channel, gate metal or fixed charge, and the layer was put at the interface by hand. The potentials have no explicit long-range electrostatics. PET-MAD's energies favour large dipoles more than r²SCAN's do, so it probably exaggerates differences between layers. The slab's free faces can set its gap. The melt's height is fixed by an assumed volume for each oxide, which the added thickness mostly repeats.", "note": "This is one small glass. Its step scatters from glass to glass by 0.6 to 1.2 V, depending on the layer, so only the mean of many is a prediction. A state's shares are as our DFT code divides it among the atoms, and another division would give other shares.", "caution": "Some of these results are doubtful; see the notes after them.", "zero_of_the_shifts": "The blank only adds HfO₂ to HfO₂, which should shift nothing, yet its vacuum step lies 0.26 ± 0.05 V from that of the stack with no layer, for an unknown cause. So the zero of these shifts is unsure by about that much, and those from the blank were mostly more negative than the measured ones. This layer's mean shift is negative from the blank and positive from the stack with no layer, so the calculation doesn't show which way it moves a threshold.", "threshold_shift_of_all_cells_V": {"mean": -0.203, "standard_error": 0.077, "cells": 127, "mean_from_the_stack_with_no_layer": 0.067}, "r2SCAN": {"vacuum_step_hafnia_less_silica_eV": -2.158, "slab_gap_eV": 3.616, "highest_filled_state_shares": {"O": 0.96, "Si": 0.01, "Hf": 0.0, "Dy": 0.0, "Al": 0.02}, "lowest_empty_state_shares": {"O": 0.39, "Si": 0.0, "Hf": 0.61, "Dy": 0.0, "Al": 0.0}, "threshold_shift_V": 0.633, "largest_force_left_eV_per_angstrom": 0.061, "dopants": {"Al": {"effective_coordination_number": 4.19, "oxygen_bond_angstrom": 1.798, "share_of_its_oxygens_on_Si": 0.41, "share_of_its_oxygens_on_Hf": 0.53}, "Dy": {"effective_coordination_number": 4.64, "oxygen_bond_angstrom": 2.236, "share_of_its_oxygens_on_Si": 0.5, "share_of_its_oxygens_on_Hf": 0.44}}, "Si_O_Si_bridges": 42, "oxygens_on_one_Si": 12, "O_O_bonds": 0}, "structure_from_the_learned_potentials": {"cell_angstrom": [10.5, 10.5, 29.0], "elements": "O Si Si O O O Si O O O O Si O Si Si O Si Si O O O Si Si O O O O O O O O O Si O O O Si Si O O O Si O O O O Si O Si O Si O O O O Si O O Si Si O O Si Si O O Si O Si O O O Hf O O Hf O O Hf O O O Hf Hf Hf O O Hf O O Hf O O Hf O O O Hf O O O O O O Hf Hf O O O O O O O O O O O Hf Hf O O O O O O Hf Hf O O Hf O O Hf Hf Hf O O O O Hf O Hf Hf Hf O O O O Dy Dy O O Al Al Al Dy O O O Al O O Dy O", "tags": "11011110011110101111101110110111100101000000001100000110011111001001000012212211222112212211122211111112211121121222122111212212221122222111122111111111111111111111", "positions_angstrom": [[1.568, 2.582, 9.761], [1.037, 9.04, 9.64], [0.545, 3.571, 9.002], [9.832, 2.022, 10.734], [10.48, 4.591, 10.146], [7.605, 2.289, 12.095], [2.167, 1.589, 13.719], [4.433, 6.752, 5.415], [5.133, 9.379, 5.911], [4.242, 9.475, 13.194], [4.881, 5.499, 9.651], [9.549, 5.591, 11.023], [1.511, 1.369, 12.228], [8.955, 9.348, 7.052], [0.535, 9.64, 15.096], [5.259, 4.156, 5.471], [2.762, 7.158, 11.108], [6.939, 8.173, 14.052], [1.816, 0.236, 14.706], [7.204, 1.292, 9.765], [8.484, 4.784, 11.994], [8.358, 6.497, 8.305], [5.065, 9.044, 11.922], [5.927, 4.169, 12.684], [1.598, 2.944, 14.358], [4.256, 7.725, 7.853], [8.696, 6.397, 9.877], [10.298, 6.522, 12.066], [6.817, 6.023, 8.229], [0.758, 8.937, 16.555], [6.496, 8.438, 12.477], [5.525, 0.887, 18.091], [6.229, 10.494, 9.489], [9.848, 2.943, 8.028], [9.446, 10.3, 8.266], [3.797, 1.637, 13.715], [4.066, 5.213, 5.849], [0.898, 1.476, 10.749], [5.896, 3.523, 7.882], [5.955, 1.586, 5.956], [10.474, 4.151, 5.739], [6.244, 3.152, 6.336], [1.408, 8.662, 8.089], [2.59, 8.597, 5.848], [10.284, 9.016, 6.126], [8.441, 7.936, 7.626], [7.199, 3.852, 11.75], [8.764, 10.35, 11.147], [6.064, 0.06, 6.57], [7.864, 3.404, 6.149], [1.165, 8.214, 6.556], [2.559, 4.74, 5.402], [1.379, 4.453, 7.905], [7.286, 9.239, 9.41], [1.913, 8.497, 10.884], [1.242, 4.994, 6.353], [0.971, 6.608, 6.385], [2.607, 6.488, 9.615], [8.346, 1.407, 10.954], [8.862, 9.577, 9.704], [5.246, 10.156, 10.733], [6.899, 4.019, 10.166], [9.262, 3.897, 6.813], [3.867, 6.323, 8.642], [1.078, 0.123, 9.908], [5.434, 0.229, 8.069], [4.122, 8.143, 6.254], [10.028, 8.499, 9.929], [6.134, 4.733, 8.943], [9.126, 5.378, 7.455], [7.634, 10.082, 6.412], [3.843, 5.244, 7.448], [3.849, 2.389, 18.188], [5.528, 7.815, 21.782], [5.527, 0.038, 21.588], [0.395, 2.588, 18.05], [9.028, 7.814, 21.78], [7.28, 5.328, 23.543], [8.755, 5.181, 16.236], [3.671, 3.959, 19.697], [9.03, 0.038, 21.589], [0.277, 2.887, 23.593], [9.028, 4.035, 23.17], [9.206, 5.335, 19.505], [7.223, 2.215, 17.931], [3.777, 5.329, 23.543], [9.026, 2.564, 21.78], [3.744, 7.673, 17.844], [3.777, 8.137, 23.595], [7.277, 2.887, 23.598], [9.026, 10.477, 19.4], [0.252, 1.191, 19.967], [1.854, 6.714, 17.912], [9.029, 9.284, 23.172], [0.278, 8.136, 23.595], [0.279, 0.079, 23.545], [5.82, 7.05, 14.552], [2.025, 5.196, 19.396], [3.756, 6.486, 19.881], [8.332, 9.566, 17.465], [8.307, 4.14, 18.137], [7.274, 6.277, 19.763], [7.383, 1.293, 19.855], [0.277, 5.329, 23.543], [2.028, 4.034, 23.17], [7.519, 7.879, 18.2], [4.358, 4.927, 14.975], [9.461, 6.731, 17.899], [7.278, 0.077, 23.545], [3.631, 8.548, 16.182], [5.705, 3.485, 18.367], [9.03, 5.288, 21.586], [2.193, 3.862, 17.677], [2.029, 0.037, 21.588], [5.528, 5.289, 21.587], [5.528, 2.564, 21.783], [9.191, 1.475, 17.972], [5.528, 4.035, 23.17], [7.277, 6.7, 22.069], [4.867, 5.95, 17.531], [0.278, 3.969, 19.496], [0.278, 9.175, 19.152], [2.028, 2.563, 21.78], [5.632, 8.45, 18.236], [3.778, 2.888, 23.596], [3.778, 1.448, 22.071], [5.294, 5.155, 19.411], [7.278, 8.136, 23.597], [2.027, 5.288, 21.587], [2.028, 9.284, 23.171], [0.35, 6.443, 20.017], [7.003, 4.419, 15.539], [0.277, 6.699, 22.069], [5.529, 9.285, 23.172], [0.276, 1.448, 22.07], [2.027, 7.815, 21.779], [3.778, 0.078, 23.546], [10.263, 5.851, 15.0], [1.988, 1.267, 17.991], [1.922, 10.448, 19.512], [7.43, 9.192, 19.839], [7.277, 1.449, 22.071], [3.777, 6.7, 22.069], [5.466, 10.086, 19.519], [10.294, 3.777, 16.539], [7.207, 1.518, 16.053], [8.38, 7.522, 14.092], [7.243, 6.597, 16.69], [4.7, 5.955, 12.985], [5.413, 2.954, 14.7], [4.36, 7.68, 11.278], [9.659, 0.001, 15.133], [10.041, 7.118, 13.688], [5.779, 5.793, 15.897], [8.086, 10.457, 15.849], [1.637, 4.611, 15.536], [0.552, 8.492, 13.981], [3.752, 1.131, 19.95], [6.786, 9.525, 14.978], [0.434, 7.865, 17.888], [3.472, 9.191, 19.219], [2.664, 6.158, 12.345], [4.178, 10.298, 15.133], [4.208, 2.092, 16.274]]}, "structure_after_r2SCAN": {"cell_angstrom": [10.5, 10.5, 29.0], "elements": "O Si Si O O O Si O O O O Si O Si Si O Si Si O O O Si Si O O O O O O O O O Si O O O Si Si O O O Si O O O O Si O Si O Si O O O O Si O O Si Si O O Si Si O O Si O Si O O O Hf O O Hf O O Hf O O O Hf Hf Hf O O Hf O O Hf O O Hf O O O Hf O O O O O O Hf Hf O O O O O O O O O O O Hf Hf O O O O O O Hf Hf O O Hf O O Hf Hf Hf O O O O Hf O Hf Hf Hf O O O O Dy Dy O O Al Al Al Dy O O O Al O O Dy O", "tags": "11011110011110101111101110110111100101000000001100000110011111001001000012212211222112212211122211111112211121121222122111212212221122222111122111111111111111111111", "positions_angstrom": [[1.625, 2.603, 9.689], [1.024, 9.07, 9.612], [0.545, 3.571, 9.002], [9.89, 2.049, 10.674], [10.519, 4.602, 10.134], [7.685, 2.37, 12.044], [2.362, 1.78, 13.504], [4.433, 6.752, 5.415], [5.133, 9.379, 5.911], [4.302, 9.533, 13.078], [4.886, 5.491, 9.674], [9.633, 5.652, 10.969], [1.619, 1.426, 12.1], [8.955, 9.348, 7.052], [0.691, 9.922, 14.779], [5.259, 4.156, 5.471], [2.758, 7.232, 11.073], [7.063, 8.342, 13.778], [2.002, 0.488, 14.531], [7.266, 1.347, 9.711], [8.599, 4.863, 11.986], [8.358, 6.497, 8.305], [5.072, 9.143, 11.771], [6.015, 4.309, 12.475], [1.829, 3.177, 14.073], [4.256, 7.725, 7.853], [8.719, 6.429, 9.868], [10.469, 6.618, 11.902], [6.817, 6.023, 8.229], [0.852, 9.185, 16.219], [6.532, 8.506, 12.222], [5.728, 1.157, 17.695], [6.262, 10.569, 9.456], [9.848, 2.943, 8.028], [9.446, 10.3, 8.266], [3.989, 1.789, 13.422], [4.066, 5.213, 5.849], [0.956, 1.5, 10.659], [5.896, 3.523, 7.882], [5.955, 1.586, 5.956], [10.474, 4.151, 5.739], [6.244, 3.152, 6.336], [1.408, 8.662, 8.089], [2.59, 8.597, 5.848], [10.284, 9.016, 6.126], [8.441, 7.936, 7.626], [7.334, 3.934, 11.652], [8.773, 10.4, 11.14], [6.064, 0.06, 6.57], [7.864, 3.404, 6.149], [1.165, 8.214, 6.556], [2.559, 4.74, 5.402], [1.379, 4.453, 7.905], [7.279, 9.283, 9.417], [1.91, 8.558, 10.852], [1.242, 4.994, 6.353], [0.971, 6.608, 6.385], [2.606, 6.483, 9.622], [8.401, 1.457, 10.904], [8.858, 9.605, 9.7], [5.238, 10.323, 10.675], [7.06, 4.064, 10.074], [9.262, 3.897, 6.813], [3.867, 6.323, 8.642], [1.085, 0.155, 9.818], [5.434, 0.229, 8.069], [4.122, 8.143, 6.254], [10.023, 8.534, 9.939], [6.134, 4.733, 8.943], [9.126, 5.378, 7.455], [7.634, 10.082, 6.412], [3.843, 5.244, 7.448], [4.004, 2.696, 17.815], [5.707, 8.141, 21.357], [5.706, 0.364, 21.163], [0.569, 2.892, 17.63], [9.206, 8.141, 21.355], [7.458, 5.655, 23.118], [8.947, 5.47, 15.867], [3.854, 4.263, 19.318], [9.209, 0.364, 21.164], [0.456, 3.214, 23.168], [9.207, 4.362, 22.745], [9.386, 5.631, 19.097], [7.4, 2.517, 17.499], [3.956, 5.655, 23.118], [9.205, 2.89, 21.355], [3.91, 7.954, 17.493], [3.956, 8.463, 23.17], [7.456, 3.213, 23.173], [9.192, 10.792, 18.977], [0.423, 1.511, 19.543], [2.03, 6.989, 17.524], [9.208, 9.611, 22.747], [0.457, 8.463, 23.17], [0.458, 0.406, 23.12], [5.962, 7.236, 14.322], [2.204, 5.484, 18.988], [3.942, 6.786, 19.488], [8.48, 9.868, 17.073], [8.499, 4.413, 17.763], [7.45, 6.589, 19.372], [7.589, 1.643, 19.436], [0.456, 5.656, 23.118], [2.207, 4.361, 22.745], [7.678, 8.174, 17.811], [4.538, 5.101, 14.708], [9.621, 7.013, 17.509], [7.456, 0.404, 23.12], [3.687, 8.849, 15.878], [5.885, 3.778, 17.968], [9.208, 5.615, 21.161], [2.388, 4.152, 17.289], [2.208, 0.364, 21.163], [5.707, 5.615, 21.162], [5.707, 2.89, 21.358], [9.364, 1.774, 17.531], [5.707, 4.362, 22.745], [7.456, 7.026, 21.644], [5.007, 6.219, 17.173], [0.464, 4.282, 19.083], [0.435, 9.476, 18.78], [2.207, 2.889, 21.355], [5.798, 8.755, 17.815], [3.957, 3.214, 23.171], [3.956, 1.775, 21.646], [5.479, 5.441, 19.02], [7.457, 8.463, 23.172], [2.206, 5.615, 21.162], [2.207, 9.611, 22.746], [0.528, 6.772, 19.585], [7.195, 4.629, 15.236], [0.456, 7.025, 21.644], [5.708, 9.611, 22.747], [0.455, 1.775, 21.645], [2.206, 8.141, 21.354], [3.957, 0.405, 23.121], [10.494, 6.178, 14.725], [2.152, 1.559, 17.588], [2.075, 10.742, 19.095], [7.596, 9.506, 19.442], [7.456, 1.775, 21.646], [3.956, 7.026, 21.644], [5.621, 10.373, 19.111], [10.491, 4.082, 16.146], [7.325, 1.764, 15.628], [8.52, 7.71, 13.807], [7.394, 6.813, 16.389], [4.881, 6.138, 12.736], [5.606, 3.133, 14.387], [4.357, 7.801, 11.103], [9.818, 0.296, 14.763], [10.215, 7.399, 13.432], [5.95, 5.966, 15.612], [8.241, 10.722, 15.456], [1.875, 4.93, 15.128], [0.685, 8.808, 13.629], [3.924, 1.436, 19.533], [6.942, 9.735, 14.64], [0.596, 8.116, 17.553], [3.638, 9.488, 18.849], [2.763, 6.303, 12.377], [4.414, 10.556, 14.912], [4.357, 2.325, 15.939]]}, "notes_on_the_results": {"known_limit": "Where our DFT code holds a lanthanide's 4f shell in the core, it uses pslibrary's PAW files with an added f projector. That projector was set by agreement with VASP, so a repeat in VASP isn't wholly independent. "}, "run_times": ["melt and quench of 2 cells with the learned potential PET-MAD, 64 runs (164 atoms): 2,225 to 6,183 s each on 4 vCPUs (AMD EPYC, Intel Xeon).", "r²SCAN relaxation in our DFT code, 128 runs (164 atoms): 113 to 864 s each on 16 vCPUs (AMD EPYC, Intel Xeon).", "HSE06 single point in our DFT code, 4 runs (164 atoms): 510 to 821 s each on 16 vCPUs (AMD EPYC, Intel Xeon)."]}